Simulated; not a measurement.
{"formula": "Ca3B2N4", "space_group": "Pnnm", "property": "orbital make-up of the electronic states", "method": {"name": "r²SCAN, with Löwdin's projections of the states", "program": "our DFT code", "known_error": "In our tests on 61 crystals, our DFT code and VASP agreed within 0.05 eV on a centre and 1 point on a share nine times in ten, but another choice of orbitals often changes a share by 10 to 60% of itself, and typically moves a centre by 0.1 eV, or by 0.3 for an early metal's d and 0.7 for a metal's p."}, "notes": ["Our DFT code projects the states on free atoms' orbitals, made orthogonal by Löwdin's method, and our own script averages over energy, so counts and shares are approximate.", "A shell's centre is the mean energy of the middle 80% of its filled states, over all its element's atoms, and its marks are the means around their 10% and 90% points. Its count includes its share of the bonds, so a formally empty shell has one too.", "What a shell has below the lowest energy that is counted, as in the 2s bands of N, O and F, is left out, so its count can be short.", "Energies are from the valence-band top, and states are counted down to −12 eV. A shell may have gaps between its marks, so its centre is a mean and needn't be a level. Weight in a distant band can pull a mark far out, and the centre too.", "The shares of the highest filled and the lowest empty state are means over any states that are degenerate with them. Those within 0.3 eV can differ, since a flatter band nearby can outweigh that state.", "The empty d shell of Ca is projected on for the shares, and not for the counts.", "The d shell of Ca is wide enough to take in part of the neighbours' states, so its weight in the filled states can be too high.", "The remaining notes are on the crystal's structure and ground state.", "The gap in r²SCAN is typically 20 to 30% too narrow, by our tests."], "caution": "Some of these results are doubtful; see the notes after them.", "values": {"filled_shells": {"B 2p": {"electrons_per_atom": 1.5, "centre_eV": -3.17, "lower_mark_eV": -4.0, "upper_mark_eV": -2.4}, "N 2p": {"electrons_per_atom": 4.5, "centre_eV": -2.38, "lower_mark_eV": -4.2, "upper_mark_eV": -0.6}}, "shares_within_0.3_eV_of_the_valence_band_top_percent": {"N 2p": 93, "Ca 3d": 4, "B 2p": 1, "the rest": 3}, "shares_within_0.3_eV_of_the_conduction_band_bottom_percent": {"Ca 3d": 21, "N 2p": 6, "the rest": 73}, "shares_of_the_highest_filled_state_percent": {"N 2p": 97, "Ca 3d": 1, "the rest": 3}, "shares_of_the_lowest_empty_state_percent": {"Ca 3d": 19, "N 2p": 3, "the rest": 77}}, "structure": {"cell": {"a": 7.354, "b": 10.429, "c": 10.191}, "sites": [["Ca", "2a", 0, 0, 0], ["Ca", "2b", 0, 0, 0.5], ["Ca", "2c", 0, 0.5, 0], ["Ca", "4g", 0.2471, 0.2416, 0], ["Ca", "8h", 0.0096, 0.7394, 0.2536], ["B", "4g", 0.259, 0.7399, 0], ["B", "8h", 0.238, 0.0043, 0.2553], ["N", "4g", 0.0773, 0.7457, 0], ["N", "4g", 0.4392, 0.728, 0], ["N", "8h", 0.2067, 0.1031, 0.1762], ["N", "8h", 0.2337, 0.4082, 0.1602]], "relaxed_in": "r²SCAN", "starting_structure": "a calculated one from the Alexandria database"}, "ground_state": {"method": "r²SCAN", "program": "our DFT code", "energy_above_hull_meV_per_atom": 0, "magnetic_order": "none"}, "notes_on_the_results": {"notes": ["The rest of the states lies in shells that aren't named, such as most elements' outer s, or in no orbital, as between the atoms. At the conduction-band bottom it is so large that the named shells are a poor description. Most metals' empty p shells aren't projected on, so their neighbours' counts and shares take in part of that weight."]}, "run_times": {"this_property": ["Our DFT code, r²SCAN single point with density of states, 2 runs (54 atoms, 36 k-points, 288-point k-mesh for the density of states): 2.4 min each on 16 vCPUs (AMD EPYC).", "Of these, the runs added for the analysis of the shells (methods run: r²SCAN) used 38 vCPU-minutes.", "Of these, the runs added for the analysis of the band edges (methods run: r²SCAN) used 38 vCPU-minutes.", "A calculation may also rest on runs that weren't added for it."]}}